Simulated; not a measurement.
{"material": "amorphous SiO₂/largely crystalline HfO₂ with an oxide layer of 75% Al and 25% Eu", "family": "dipole layers between amorphous silica and largely crystalline hafnia", "design": {"dopant": "Eu", "codopant": "Al", "share": 75}, "added_cations_1e14_per_cm2": {"Al": 5.44, "Eu": 1.81}, "method": "Learned potentials made this structure. NEP89 quenched the two films, and PET-MAD relaxed them, and then, with every mass set to 25 u, melted the middle of the stack at 5000 K, held it at 3200 K for 4.5 ps, cooled it to 1400 K in 9 ps and then to 100 K, and relaxed it. r²SCAN in VASP at 420 eV (PAW, Γ point, dipole correction) then relaxed it for up to 12 steps, towards 0.12 eV/Å. Atoms tagged 0 stayed where the potentials put them, and those tagged 2 moved as one body. A threshold shift is the vacuum step of a blank, which is the same stack with a layer of HfO₂, less this stack's. The learned potential is poor for open 4f shells, so it melted Y in place of Eu, and only the DFT relaxation tells the two apart. There Eu is trivalent, with its 4f electrons held in the core, so their levels are left out of the gap. Our DFT code has no PAW file of Eu, Gd or Yb with 4f in the core, so VASP calculated these cells. The undoped ones are our DFT code's.", "check_against_measurements": "This method missed its check: for six elements, differences between mean shifts were 0.32 V off, where 0.25 was allowed and predicting no change gives 0.44. That supports a large change's direction, and not its size. The other quantities are unchecked. Measured with Al alone, in other stacks: +40 mV for each 10¹⁴/cm² (Suarez-Segovia et al., IEEE Electron Device Letters), and +0.12 V for 0.56 nm of its oxide (Zheng et al., IEEE Transactions on Electron Devices, 2022). No measured shift was compared for Eu.", "limits": "There is no silicon channel, gate metal or fixed charge, and the layer was put at the interface by hand. The potentials have no explicit long-range electrostatics. PET-MAD's energies favour large dipoles more than r²SCAN's do, so it probably exaggerates differences between layers. The slab's free faces can set its gap. The melt's height is fixed by an assumed volume for each oxide, which the added thickness mostly repeats.", "note": "This is one small glass. Its step scatters from glass to glass by 0.6 to 1.2 V, depending on the layer, so only the mean of many is a prediction. A state's shares are of its weight inside VASP's PAW spheres, and another division would give other shares.", "zero_of_the_shifts": "The blank only adds HfO₂ to HfO₂, which should shift nothing, yet its vacuum step lies 0.26 ± 0.05 V from that of the stack with no layer, for an unknown cause. So the zero of these shifts is unsure by about that much, and those from the blank were mostly more negative than the measured ones.", "threshold_shift_of_all_cells_V": {"mean": 0.061, "standard_error": 0.088, "cells": 125, "mean_from_the_stack_with_no_layer": 0.329}, "r2SCAN": {"vacuum_step_hafnia_less_silica_eV": -3.821, "slab_gap_eV": 2.794, "highest_filled_state_shares": {"Si": 0.01, "O": 0.99, "Hf": 0.0, "Al": 0.0, "Eu": 0.0}, "lowest_empty_state_shares": {"Si": 0.0, "O": 0.15, "Hf": 0.85, "Al": 0.0, "Eu": 0.0}, "threshold_shift_V": 2.127, "largest_force_left_eV_per_angstrom": 0.068, "dopants": {"Al": {"effective_coordination_number": 3.87, "oxygen_bond_angstrom": 1.772, "share_of_its_oxygens_on_Si": 0.7, "share_of_its_oxygens_on_Hf": 0.3}, "Eu": {"effective_coordination_number": 4.52, "oxygen_bond_angstrom": 2.275, "share_of_its_oxygens_on_Si": 0.7, "share_of_its_oxygens_on_Hf": 0.3}}, "Si_O_Si_bridges": 39, "oxygens_on_one_Si": 18, "O_O_bonds": 0}, "structure_from_the_learned_potentials": {"cell_angstrom": [10.5, 10.5, 29.0], "elements": "Si O O O O O Si O O O O O Si Si O Si O O O Si O O O Si O Si Si Si O O Si Si O Si Si Si O O O Si Si O Si O O Si O O O O O Si O Si O O O O Si O Si O Si O O O O O O O O O O O O O O O Hf Hf O O O O O Hf Hf Hf Hf O O O O O O O Hf O Hf Hf O Hf O Hf Hf O O O O O Hf O O O O O O Hf O O O Hf O O Hf Hf O Hf O O Hf O Hf Hf O Hf O O O O O O Hf Hf O O O Al O O Al O O Al Eu O Al Al Eu Al O O O O", "tags": "11011111001111111000010010000111011000100000100000101010101000101110011111122212122121211121221121222221222111211212211212111112221221221112221111111111111111111111", "positions_angstrom": [[0.691, 1.856, 11.638], [1.67, 5.738, 12.96], [5.498, 1.942, 7.897], [7.037, 7.476, 14.094], [8.012, 4.107, 11.356], [3.59, 7.648, 10.187], [2.485, 6.703, 9.533], [7.43, 10.12, 13.978], [8.62, 5.064, 6.797], [3.021, 6.167, 8.103], [4.978, 3.586, 14.821], [10.24, 5.519, 11.116], [4.884, 8.457, 10.728], [7.53, 4.039, 12.921], [6.36, 5.196, 13.012], [6.793, 8.934, 14.793], [5.486, 7.528, 11.962], [2.45, 4.68, 5.894], [6.457, 4.384, 8.126], [3.416, 8.642, 6.358], [3.221, 0.674, 7.537], [8.332, 5.825, 9.299], [1.993, 8.897, 7.154], [6.089, 3.212, 7.075], [5.162, 9.018, 15.379], [8.752, 9.887, 7.419], [2.376, 6.126, 6.588], [6.188, 8.374, 7.909], [5.011, 3.895, 6.071], [3.9, 1.68, 9.995], [1.169, 4.973, 11.604], [5.462, 2.228, 14.067], [9.232, 0.253, 6.12], [8.665, 5.517, 10.834], [1.874, 5.564, 14.527], [0.744, 7.982, 7.681], [3.233, 3.182, 7.89], [9.786, 8.64, 7.592], [1.107, 7.54, 9.214], [7.53, 5.58, 7.913], [8.826, 3.444, 6.698], [0.48, 1.343, 7.737], [0.002, 1.269, 6.178], [3.533, 9.895, 5.328], [2.214, 5.411, 10.465], [3.462, 3.5, 6.29], [7.404, 2.807, 6.227], [4.726, 8.61, 7.291], [8.807, 0.345, 8.738], [3.287, 2.171, 5.384], [7.675, 8.788, 16.167], [3.953, 1.818, 8.439], [5.621, 1.232, 15.365], [2.821, 0.724, 5.931], [6.98, 2.596, 13.464], [9.991, 2.781, 5.77], [4.489, 1.685, 12.938], [9.069, 2.975, 8.24], [6.693, 6.736, 12.642], [6.768, 6.92, 7.491], [9.789, 1.638, 8.797], [0.836, 6.633, 6.75], [1.493, 9.653, 14.805], [7.237, 9.408, 7.245], [4.494, 9.853, 11.332], [10.477, 1.91, 10.19], [9.991, 1.434, 12.631], [3.229, 7.18, 5.677], [1.272, 0.677, 5.416], [8.032, 6.737, 11.734], [9.077, 3.46, 18.119], [6.011, 8.5, 9.524], [1.009, 5.447, 19.849], [8.979, 5.463, 19.851], [8.966, 0.204, 18.041], [10.054, 5.402, 23.623], [1.997, 5.407, 23.662], [7.565, 3.659, 21.854], [2.358, 1.824, 18.319], [0.849, 0.152, 23.243], [2.394, 9.073, 16.148], [10.091, 3.651, 21.666], [1.998, 8.901, 23.662], [6.235, 5.311, 19.773], [4.799, 5.413, 23.604], [10.343, 0.122, 19.563], [3.429, 8.906, 22.128], [10.43, 3.67, 19.578], [2.479, 5.495, 18.423], [3.688, 9.022, 19.956], [4.8, 1.913, 23.606], [0.996, 8.885, 19.766], [10.091, 7.153, 21.666], [4.84, 7.158, 21.646], [0.926, 1.889, 19.811], [6.431, 0.162, 17.785], [8.682, 5.409, 22.15], [3.826, 7.187, 18.093], [8.682, 1.909, 22.15], [0.849, 7.154, 23.245], [7.567, 7.161, 21.855], [6.09, 0.161, 23.238], [4.799, 8.911, 23.602], [2.438, 8.852, 18.267], [0.851, 3.653, 23.245], [2.311, 0.153, 21.844], [4.839, 3.656, 21.65], [1.312, 0.147, 18.051], [9.271, 7.537, 17.871], [3.721, 5.348, 19.992], [6.092, 3.66, 23.237], [8.926, 1.841, 20.065], [6.243, 8.941, 19.707], [7.239, 5.411, 23.667], [3.712, 1.94, 19.823], [2.314, 3.656, 21.848], [10.054, 8.91, 23.622], [7.739, 8.908, 18.26], [6.227, 1.858, 19.78], [2.001, 1.903, 23.662], [2.545, 9.012, 13.76], [6.092, 7.161, 23.235], [6.582, 3.556, 17.949], [1.321, 7.116, 17.967], [5.226, 7.111, 19.53], [7.748, 5.242, 18.207], [10.451, 9.112, 14.849], [3.43, 1.906, 22.13], [7.242, 1.912, 23.672], [7.563, 0.163, 21.856], [5.14, 3.669, 19.465], [7.239, 8.912, 23.668], [3.43, 5.408, 22.13], [5.103, 0.113, 19.565], [2.311, 7.156, 21.843], [8.681, 8.912, 22.149], [8.948, 8.91, 19.996], [1.44, 3.688, 18.097], [3.971, 4.112, 17.693], [4.838, 0.159, 21.649], [10.059, 1.903, 23.619], [10.09, 0.15, 21.663], [10.381, 7.186, 19.541], [7.761, 1.884, 18.44], [8.8, 4.459, 13.801], [3.051, 6.506, 15.118], [1.973, 0.935, 11.794], [3.507, 8.198, 14.981], [8.537, 5.371, 16.346], [3.934, 0.048, 17.819], [3.715, 0.898, 11.541], [2.288, 4.022, 14.995], [2.829, 2.087, 16.347], [9.59, 4.387, 15.316], [9.364, 7.363, 15.7], [6.726, 7.063, 18.097], [3.782, 3.572, 15.999], [1.448, 2.39, 15.248], [9.278, 0.763, 14.357], [5.153, 0.066, 16.491], [1.216, 0.743, 14.731], [10.253, 2.77, 15.476], [1.145, 3.412, 11.977], [0.393, 5.705, 15.246]]}, "structure_after_r2SCAN": {"cell_angstrom": [10.5, 10.5, 29.0], "elements": "Si O O O O O Si O O O O O Si Si O Si O O O Si O O O Si O Si Si Si O O Si Si O Si Si Si O O O Si Si O Si O O Si O O O O O Si O Si O O O O Si O Si O Si O O O O O O O O O O O O O O O Hf Hf O O O O O Hf Hf Hf Hf O O O O O O O Hf O Hf Hf O Hf O Hf Hf O O O O O Hf O O O O O O Hf O O O Hf O O Hf Hf O Hf O O Hf O Hf Hf O Hf O O O O O O Hf Hf O O O Al O O Al O O Al Eu O Al Al Eu Al O O O O", "tags": "11011111001111111000010010000111011000100000100000101010101000101110011111122212122121211121221121222221222111211212211212111112221221221112221111111111111111111111", "positions_angstrom": [[0.659, 1.868, 11.639], [1.502, 5.777, 12.972], [5.498, 1.942, 7.897], [6.909, 7.448, 14.137], [7.891, 4.088, 11.374], [3.578, 7.607, 10.213], [2.467, 6.69, 9.529], [7.148, 10.076, 13.806], [8.62, 5.064, 6.797], [3.021, 6.167, 8.103], [4.837, 3.566, 14.849], [10.157, 5.438, 11.122], [4.847, 8.465, 10.715], [7.413, 4.04, 12.931], [6.23, 5.183, 13.023], [6.534, 8.954, 14.717], [5.447, 7.568, 11.984], [2.45, 4.68, 5.894], [6.457, 4.384, 8.126], [3.416, 8.642, 6.358], [3.221, 0.674, 7.537], [8.279, 5.832, 9.33], [1.993, 8.897, 7.154], [6.089, 3.212, 7.075], [4.913, 9.002, 15.331], [8.752, 9.887, 7.419], [2.376, 6.126, 6.588], [6.188, 8.374, 7.909], [5.011, 3.895, 6.071], [3.874, 1.678, 9.999], [1.108, 4.963, 11.6], [5.342, 2.225, 14.075], [9.232, 0.253, 6.12], [8.588, 5.483, 10.849], [1.673, 5.544, 14.53], [0.744, 7.982, 7.681], [3.233, 3.182, 7.89], [9.786, 8.64, 7.592], [1.099, 7.539, 9.22], [7.53, 5.58, 7.913], [8.826, 3.444, 6.698], [0.48, 1.343, 7.737], [0.002, 1.269, 6.178], [3.533, 9.895, 5.328], [2.163, 5.414, 10.485], [3.462, 3.5, 6.29], [7.404, 2.807, 6.227], [4.726, 8.61, 7.291], [8.807, 0.345, 8.738], [3.287, 2.171, 5.384], [7.406, 8.916, 16.111], [3.953, 1.818, 8.439], [5.491, 1.202, 15.36], [2.821, 0.724, 5.931], [6.888, 2.598, 13.529], [9.991, 2.781, 5.77], [4.398, 1.69, 12.931], [9.069, 2.975, 8.24], [6.603, 6.715, 12.648], [6.768, 6.92, 7.491], [9.789, 1.638, 8.797], [0.836, 6.633, 6.75], [1.273, 9.614, 14.742], [7.237, 9.408, 7.245], [4.427, 9.846, 11.34], [10.473, 1.938, 10.19], [9.92, 1.484, 12.617], [3.229, 7.18, 5.677], [1.272, 0.677, 5.416], [7.981, 6.691, 11.805], [8.791, 3.466, 18.089], [5.988, 8.5, 9.533], [0.715, 5.481, 19.76], [8.689, 5.496, 19.785], [8.685, 0.236, 17.987], [9.777, 5.429, 23.535], [1.72, 5.435, 23.574], [7.288, 3.686, 21.766], [2.076, 1.847, 18.258], [0.572, 0.179, 23.155], [2.155, 9.052, 16.115], [9.815, 3.678, 21.578], [1.721, 8.928, 23.574], [5.94, 5.336, 19.697], [4.522, 5.441, 23.516], [10.063, 0.149, 19.48], [3.153, 8.933, 22.04], [10.164, 3.702, 19.502], [2.198, 5.528, 18.354], [3.403, 9.061, 19.9], [4.523, 1.94, 23.518], [0.7, 8.914, 19.698], [9.814, 7.18, 21.578], [4.563, 7.185, 21.557], [0.633, 1.916, 19.731], [6.153, 0.177, 17.772], [8.405, 5.436, 22.062], [3.55, 7.219, 18.051], [8.405, 1.936, 22.062], [0.573, 7.181, 23.156], [7.29, 7.188, 21.766], [5.813, 0.189, 23.15], [4.522, 8.938, 23.514], [2.155, 8.878, 18.216], [0.574, 3.68, 23.157], [2.034, 0.181, 21.756], [4.562, 3.684, 21.561], [1.043, 0.169, 18.0], [8.986, 7.564, 17.779], [3.428, 5.365, 19.925], [5.815, 3.687, 23.149], [8.636, 1.851, 20.006], [5.962, 8.95, 19.632], [6.962, 5.438, 23.579], [3.423, 1.96, 19.756], [2.037, 3.684, 21.759], [9.778, 8.937, 23.534], [7.47, 8.92, 18.188], [5.936, 1.88, 19.72], [1.724, 1.93, 23.574], [2.317, 8.912, 13.73], [5.815, 7.188, 23.146], [6.303, 3.57, 17.906], [1.054, 7.153, 17.929], [4.96, 7.135, 19.45], [7.462, 5.25, 18.149], [10.224, 9.102, 14.776], [3.154, 1.933, 22.042], [6.965, 1.94, 23.584], [7.286, 0.19, 21.768], [4.857, 3.693, 19.39], [6.962, 8.94, 23.58], [3.153, 5.436, 22.042], [4.83, 0.126, 19.494], [2.034, 7.183, 21.755], [8.404, 8.939, 22.06], [8.664, 8.931, 19.924], [1.178, 3.713, 18.053], [3.706, 4.151, 17.641], [4.561, 0.186, 21.561], [9.782, 1.93, 23.53], [9.813, 0.177, 21.575], [10.091, 7.221, 19.442], [7.471, 1.898, 18.396], [8.665, 4.507, 13.822], [2.852, 6.457, 15.181], [1.92, 0.922, 11.817], [3.277, 8.15, 14.975], [8.313, 5.324, 16.342], [3.669, 0.045, 17.762], [3.654, 0.891, 11.522], [2.096, 3.988, 14.927], [2.618, 2.096, 16.314], [9.423, 4.358, 15.348], [9.024, 7.337, 15.505], [6.451, 7.08, 18.021], [3.567, 3.583, 15.95], [1.255, 2.358, 15.163], [9.012, 0.753, 14.271], [4.906, 0.055, 16.451], [1.061, 0.705, 14.703], [10.073, 2.74, 15.478], [1.132, 3.41, 12.021], [0.214, 5.673, 15.286]]}, "run_times": ["melt and quench of 2 cells with the learned potential PET-MAD, 64 runs (164 atoms): 3,118 to 6,490 s each on 4 vCPUs (AMD EPYC).", "r²SCAN relaxation in VASP, 128 runs (164 atoms): 824 to 10,440 s each on 16 vCPUs (AMD EPYC, Intel Xeon).", "HSE06 single point in VASP, 4 runs (164 atoms): 1,146 to 2,116 s each on 16 vCPUs (AMD EPYC)."]}